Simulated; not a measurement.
{"formula": "Sc3Al", "space_group": "P6_3/mmc", "property": "electric field gradients and quadrupole couplings", "method": {"name": "r²SCAN", "program": "dft", "known_error": "In our tests on 74 crystals, none a known magnet or with a U, 83 quadrupole couplings lay typically 10% from the measured ones, but small ones can be far off, and in four salts with nearly degenerate d orbitals Fe's Mössbauer splittings were mostly 1.6 to 3 times too large."}, "notes": ["The gradients are for atoms at rest. Vzz is the tensor's principal value of largest size. A coupling is the size of eQVzz/h, for the isotope's tabulated quadrupole moment Q (Stone, IAEA, INDC(NDS)-0833, 2021). A site's number counts its element's sites in the structure's order.", "The gradients are those of the magnetic state, whose order, uneven filling of the orbitals or slight distortion can give a site a gradient or an asymmetry that the structure's symmetry forbids. Where it makes a site's atoms differ, the largest is given. An NQR line leaves out the hyperfine field of that order, which would split it.", "The remaining notes are on the crystal's structure and ground state.", "r²SCAN can give a metal moments that are too large, or that the real one lacks, and can choose the wrong order."], "caution": "Some of these results are doubtful; see the notes after them.", "structure": {"cell": {"a": 6.29, "c": 10.204}, "sites": [["Sc", "6g", 0.5, 0, 0], ["Sc", "6h", 0.8376, 0.6752, 0.25], ["Al", "2a", 0, 0, 0], ["Al", "2c", "1/3", "2/3", 0.25]], "relaxed_in": "r²SCAN", "starting_structure": "a calculated one from the Alexandria database"}, "values": {"sites": {"Sc1": {"Vzz_1e21_V_per_m2": 0.38, "asymmetry": 0.7, "isotope": "45Sc", "quadrupole_coupling_size_MHz": 2.02, "highest_NQR_line_MHz": 0.411}, "Sc2": {"Vzz_1e21_V_per_m2": 0.75, "asymmetry": 0.88, "isotope": "45Sc", "quadrupole_coupling_size_MHz": 3.97, "highest_NQR_line_MHz": 0.781}, "Al1": {"Vzz_1e21_V_per_m2": 0.07, "asymmetry": 0.0, "Vzz_axis": "along c", "isotope": "27Al", "quadrupole_coupling_size_MHz": 0.239, "highest_NQR_line_MHz": 0.072}, "Al2": {"Vzz_1e21_V_per_m2": 0.03}}}, "ground_state": {"method": "r²SCAN", "program": "dft", "energy_above_hull_meV_per_atom": 18, "magnetic_order": "ferromagnetic"}, "notes_on_the_results": {"notes": ["At Al2, a coarser mesh of k-points changes the gradient by 30%.", "By Löwdin's projections, Al1's p orbital along the axis of Vzz holds 0.98 electrons, and the two across it 0.98 each on average; Al2's p orbital along the axis of Vzz holds 0.97 electrons, and the two across it 0.98 each on average. These counts move charge from anions to cations, so they compare only between sites with like neighbours, and to about 0.03 electron. In our tests an imbalance of under 0.2 electron followed the gradient poorly.", "At Sc1 and Sc2, a coarser mesh of k-points may change the gradient by up to a quarter, or by 0.04 × 10²¹ V/m² where it is small.", "At Al2 the asymmetry comes out as 0.00, with Vzz along c, and 27Al's coupling and highest NQR line as 0.104 and 0.031 MHz. Only Vzz is given as a value, and it shows only that the gradient is near zero, since in a metal so small a one may be mostly the k-mesh's noise.", "Where the asymmetry is near 1, Vzz's sign and axis say little.", "The remaining notes are on the crystal's structure and ground state.", "The crystal lies 18 meV per atom above another structure of this formula, one from the Materials Project in space group P6_3/mmc too but with its atoms arranged differently."]}, "run_times": {"this_property": ["r²SCAN single point with electric field gradients, 2 runs (16 atoms, spin-polarised): 22 s (320 k-points) and 27 s (700 k-points) on 16 vCPUs (AMD EPYC).", "r²SCAN single point (16 atoms, 320 k-points, spin-polarised): 16 s on 16 vCPUs (AMD EPYC).", "Together these used 17 vCPU-minutes."]}}